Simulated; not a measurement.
{"formula": "Sr4As2N", "space_group": "I4/mmm", "property": "magnetic ordering temperature, exchange couplings and magnons", "method": {"name": "r²SCAN linear response, with a classical Monte Carlo", "program": "The DFT code and UppASD 6.0.2"}, "notes": ["The spins are turned slightly, with all the electrons free to relax, and the energy is mapped on E = −Σ J e·e over pairs of unit vectors, so a positive J favours parallel spins.", "The model leaves out anisotropy, which can hold a collinear order against a small gain.", "The Curie–Weiss temperature is much rougher than an ordering temperature, and can have the wrong sign where couplings compete.", "A coupling's neighbours are the number of such pairs that an atom of its first site has, on average.", "The remaining notes are on the crystal's structure and ground state.", "r²SCAN+rVV10 can give a metal moments that are too large, or that the real one lacks, and can choose the wrong order."], "caution": "Some of these results are doubtful; see the notes after them.", "structure": {"cell": {"a": 4.9, "c": 16.203}, "sites": [["Sr", "4c", 0, 0.5, 0], ["Sr", "4e", 0, 0, 0.171], ["As", "4e", 0, 0, 0.3639], ["N", "2a", 0, 0, 0]], "relaxed_in": "r²SCAN+rVV10", "starting_structure": "a calculated one from the Alexandria database"}, "values": {"curie_temperature_K": null, "mean_field_temperature_K": null, "curie_weiss_temperature_K": 300, "model_keeps_the_order": false, "magnon_bandwidth_meV": null, "mean_spins_with_what_they_induce_μB": {"N": 0.52}, "chief_couplings": [{"pair": "N–N", "distance_Å": 4.9, "neighbours": 4, "J_meV": 28.3}, {"pair": "N–N", "distance_Å": 6.93, "neighbours": 4, "J_meV": -10.6}, {"pair": "N–N", "distance_Å": 9.8, "neighbours": 4, "J_meV": 2.1}, {"pair": "N–N", "distance_Å": 14.7, "neighbours": 4, "J_meV": -1.6}, {"pair": "N–N", "distance_Å": 16.42, "neighbours": 16, "J_meV": -0.04}]}, "ground_state": {"method": "r²SCAN+rVV10", "program": "dft", "energy_above_hull_meV_per_atom": 75, "magnetic_order": "ferromagnetic", "kind_of_order_is_decided_in_this_method": false}, "notes_on_the_results": {"notes": ["No d or f shell in it has a moment of over 0.25 μB, so the model takes the atoms with the largest moments for its spins. Such moments needn't act as rigid spins, so its temperatures may be far off.", "In this calculation it is a metal.", "All of one atom's couplings add up to: N +77.6 meV. The model fades them out between 12 and 24 Å, and each sum is of the faded ones, though the chief couplings are given whole.", "Cooled in UppASD, the model ends in another collinear order, 0.72 meV per spin below this order. That gain is 1.8% of the cooled state's energy. In that state the N–N pairs at 13.18 Å that are parallel in this order have a mean cosine of −1.00, and the N–N pairs at 16.42 Å that are parallel in this order have a mean cosine of −1.00.", "In a classical Monte Carlo (UppASD) the cooled state orders at 129 K, against 306 K in mean field. Since that state isn't the collinear order that was calculated, neither of its temperatures is given as a value. Moments this small change their size as they turn, which the model leaves out, so the temperatures may be wrong by a factor of two or more.", "The response is on a k-mesh of 512 points, with a smearing of 0.1 eV.", "A metal's distant couplings converge slowly. In our test on 142 metals of up to 16 atoms, by the force theorem, a k-mesh 1.5 times as fine, with the couplings faded out by 36 Å, changed the mean-field temperature by a median 1%. It changed those stiffnesses and magnon speeds that we would give as values by a median 3%, and one in ten by over 14%, and it reversed the order's stability against small turns in 9 of the metals.", "The remaining notes are on the crystal's structure and ground state.", "The magnetic order is undecided, since the lowest states are too close to rank with confidence."]}, "run_times": {"this_property": ["r²SCAN single point (7 atoms, 72 k-points, spin-polarised, light settings): 7 s on 4 vCPUs (AMD EPYC).", "r²SCAN single point with exchange couplings (7 atoms, 512 k-points, spin-polarised): 2.6 min on 8 vCPUs (Intel Xeon).", "UppASD, classical Heisenberg Monte Carlo temperature scan with the model's ground state (1 spin and 147 couplings per cell, supercells of some thousands of spins): 3.8 min on 2 vCPUs (AMD EPYC).", "Together these used 29 vCPU-minutes."]}}